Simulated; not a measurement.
{"formula": "MnNiSb", "space_group": "F-43m", "property": "optical response and colour of a metal", "method": {"name": "r²SCAN", "program": "dft", "known_error": "In our tests on 21 metals, its reflectance near 633 nm missed the measured one by 4 percentage points in the median, but by 19 to 28 in copper, TiN and AuAl₂, and in an earlier test by 38 in VN."}, "notes": ["The spectrum is that of independent particles, without local fields or spin–orbit coupling. The free electrons' damping isn't calculated, but taken as 0.1 eV. The transitions between bands are smeared by 0.1 eV, and their lifetimes, which would smooth peaks and dips, are left out.", "A reflectance is a flat surface's at normal incidence, and the colour is that of its mirror reflection in daylight. They and ε are means over polarisations. The film is free-standing and has that mean ε, and the sunlight is AM1.5G. The sphere is far smaller than the wavelength, and a value for a range is a mean over photon energy.", "These are the figures of the magnetic order that is given, and can change much with that order. The plasma energy and colour can be far off if the moments are false.", "The lowest plasmon is taken as the first energy at which ε₁ rises through zero with an ε₂ under 2, or under 5 if that zero is sharp. The strongest peak of energy loss can lie far higher.", "The remaining notes are on the crystal's structure and ground state.", "r²SCAN can give a metal moments that are too large, or that the real one lacks, and can choose the wrong order.", "r²SCAN's large moments on Mn made several metals' volumes over 5% too large in our tests."], "caution": "The crystal's structure or ground state is in some doubt; see the notes after the results.", "values": {"unscreened_plasma_energy_of_free_electrons_eV": 5.37, "lowest_plasmon_eV": 1.37, "interband_onset_eV": null, "width_of_clear_window_above_plasmon_eV": 0.0, "reflectance_percent": {"450 nm": 44, "550 nm": 39, "633 nm": 36, "650 nm": 36}, "permittivity_at_633_nm": {"ε1": 7.9, "ε2": 9.8}, "interband_ε2": {"0.5 eV": 22, "0.75 eV": 8.0, "1 eV": 3.0, "1.25 eV": 1.8, "1.5 eV": 4.5, "2 eV": 9.6, "3 eV": 14, "5 eV": 10}, "colour_CIELAB": {"L*": 69, "a*": -2, "b*": -6, "C*": 6}, "sunlight_absorbed_by_an_opaque_piece_percent": 50, "daylight_through_a_10_nm_film_percent": 35, "absorption_of_a_small_sphere_in_water_um2_per_um3": {"400 to 700 nm": 12, "700 to 1350 nm": 13}, "mean_interband_ε2_from_800_to_2500_nm": 6.4}, "measured": ["Measured on MnNiSb (F-43m): plasma energy 4.46 eV (film, 300 K, IR reflectance)."], "structure": {"cell": {"a": 5.89}, "sites": [["Mn", "4a", 0, 0, 0], ["Ni", "4c", 0.25, 0.25, 0.25], ["Sb", "4b", 0.5, 0.5, 0.5]], "relaxed_in": "r²SCAN", "starting_structure": "a measured one from the Crystallography Open Database"}, "ground_state": {"method": "r²SCAN", "program": "dft", "energy_above_hull_meV_per_atom": 0, "magnetic_order": "ferromagnetic"}, "notes_on_the_results": {"notes": ["With the transitions between bands, the lowest plasmon lies at 1.37 eV, where the mean ε₁ rises through zero and ε₂, with the free electrons' part, is 3.4. With such a loss a zero counts only if its width is under a fifth of its energy, and this one's is 0.17 eV, which depends on the assumed damping.", "Up to 8 eV, the mean ε₂ of the transitions between bands has local peaks of 16 at 2.6 eV, 14 at 4.0 eV and 11 at 5.2 eV. It is already over 1 at 0.3 eV, the lowest energy that is looked at, so no onset is given. It is over 1 at the plasmon, so no clear window, in which it would stay under 1, opens there.", "Between 0.5 and 5 eV, a small sphere of it in water absorbs with its most prominent peak at 1.29 eV, where its cross-section for each volume is 45 μm² per μm³ and ε is −3.6 + 3.1i. The sphere's plasmon needs ε₁ near −3.5 and a small ε₂.", "The remaining notes are on the crystal's structure and ground state.", "Learned potentials relaxed some other structures of this formula and put them higher, and DFT didn't calculate them, so one may still be lower."]}, "run_times": {"this_property": ["r²SCAN single point with independent-particle optics (3 atoms, 16×16×16 k-mesh, 26 empty bands, spin-polarised): 2.3 min on 4 vCPUs (AMD EPYC)."]}}